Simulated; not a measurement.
{"formula": "Al17O21N3", "space_group": "P1", "property": "effective masses", "method": {"name": "r²SCAN without spin–orbit coupling or phonons, as the bare bands' conductivity masses, averaged over each edge's carriers at 300 K", "program": "The DFT code and BoltzTraP2 26.3.1"}, "notes": ["A carrier's mass is the harmonic mean over directions.", "The distance to the next band is the least at one k-point, among the states within 0.1 eV of the edge.", "Coordinates of k are in the reciprocal axes of the conventional cell.", "The remaining notes are on the crystal's structure and ground state.", "The gap in r²SCAN is typically 20 to 30% too narrow, by our tests."], "caution": "Some of these results are doubtful; see the notes after them.", "values": {"electron_mass_mₑ": 0.4, "electron_masses_by_direction_mₑ": {"at 21° from c": 0.39, "at 35° from the normal to the ac plane": 0.4, "at 29° from the normal to the bc plane": 0.41}, "electron_density_of_states_mass_mₑ": 0.39, "effective_density_of_conduction_states_at_300_K_per_cm3": 6.2e+18, "conduction_bottom_at": "Γ", "distance_to_the_next_conduction_band_eV": 1.6, "hole_mass_mₑ": 9.5, "hole_masses_by_direction_mₑ": {"at 7° from the normal to the ab plane": 5.9, "at 40° from b": 8.3, "at 40° from a": 37}, "hole_density_of_states_mass_mₑ": 11, "effective_density_of_valence_states_at_300_K_per_cm3": 9.4e+20, "valence_top_at": "near k = (0.06, 0.33, −0.21)", "distance_to_the_next_valence_band_eV": 0.02}, "structure": {"cell": {"a": 5.656, "b": 7.923, "c": 9.642, "alpha": 66.23, "beta": 73, "gamma": 89.6}, "sites": [["Al", "1a", 0, 0, 0], ["Al", "1a", 0.0035, 0.9971, 0.5058], ["Al", "1a", 0.0824, 0.7012, 0.8335], ["Al", "1a", 0.1706, 0.1708, 0.6706], ["Al", "1a", 0.1809, 0.6571, 0.1637], ["Al", "1a", 0.2633, 0.6253, 0.5082], ["Al", "1a", 0.3358, 0.3366, 0.8489], ["Al", "1a", 0.3518, 0.3309, 0.3305], ["Al", "1a", 0.4191, 0.0327, 0.1677], ["Al", "1a", 0.5026, 0.9963, 0.5072], ["Al", "1a", 0.5951, 0.9652, 0.8413], ["Al", "1a", 0.6521, 0.6619, 0.6833], ["Al", "1a", 0.6692, 0.659, 0.1627], ["Al", "1a", 0.7441, 0.3687, 0.505], ["Al", "1a", 0.8243, 0.3295, 0.8465], ["Al", "1a", 0.8287, 0.8228, 0.3447], ["Al", "1a", 0.9234, 0.294, 0.1779], ["O", "1a", 0.0096, 0.2475, 0.002], ["O", "1a", 0.0145, 0.2391, 0.5029], ["O", "1a", 0.1457, 0.904, 0.1723], ["O", "1a", 0.1682, 0.4164, 0.1891], ["O", "1a", 0.1678, 0.4047, 0.6833], ["O", "1a", 0.1694, 0.9243, 0.6612], ["O", "1a", 0.3206, 0.089, 0.843], ["O", "1a", 0.3272, 0.0814, 0.3427], ["O", "1a", 0.338, 0.5754, 0.8327], ["O", "1a", 0.3429, 0.5828, 0.3256], ["O", "1a", 0.4944, 0.7577, 0.0202], ["O", "1a", 0.504, 0.2407, 0.9958], ["O", "1a", 0.6619, 0.4175, 0.6837], ["O", "1a", 0.6679, 0.4205, 0.1813], ["O", "1a", 0.6804, 0.9111, 0.6662], ["O", "1a", 0.6897, 0.9046, 0.1726], ["O", "1a", 0.8415, 0.0677, 0.3468], ["O", "1a", 0.8399, 0.5764, 0.8219], ["O", "1a", 0.8477, 0.595, 0.326], ["O", "1a", 0.9982, 0.7589, 0.5003], ["O", "1a", 1.0001, 0.7455, 0.0137], ["N", "1a", 0.4823, 0.2355, 0.5063], ["N", "1a", 0.5239, 0.7585, 0.506], ["N", "1a", 0.8615, 0.0945, 0.8358]], "relaxed_in": "r²SCAN", "starting_structure": "a calculated one from the Materials Project"}, "ground_state": {"method": "r²SCAN", "program": "dft", "energy_above_hull_meV_per_atom": 52, "magnetic_order": "none"}, "notes_on_the_results": {"on_the_method": {"known_error": "We have no test on bands as narrow as its holes', whose masses depend strongly on the functional, and whose real carriers often hop as small polarons, while in our tests the electrons' masses of 12 semiconductors were 8% off HSE06's."}}, "run_times": {"this_property": ["r²SCAN single point with band energies, 6 runs (41 atoms, 36 k-points): from 15 s (bands at 1 k-point) to 99 s (bands at 293 k-points) on 16 vCPUs (AMD EPYC), summing to 6.2 min.", "BoltzTraP2, band interpolation and Boltzmann transport (41 atoms, 6 bands, 608 irreducible k-points): 9 s on 4 vCPUs (AMD EPYC).", "Together these used 1.7 vCPU-hours."]}}